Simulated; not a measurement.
{"title": "Co-reactant's ligand exchange, on α-cristobalite SiO₂(101) with 4.9 single silanols per nm²: first SiH(NMe₂)₃ binds at O–H and loses NMe₂ as HNMe₂; and in this step MeNH₂ replaces the grafted group's NMe₂ with NHMe, releasing HNMe₂", "sort": "co-reactant's ligand exchange", "process": "Steps of this sort occur in a co-reactant's half-cycle of atomic layer deposition. These molecules and this surface are one of many combinations that were calculated for comparison, and need not be a working process.", "equation": "O–SiH(NMe₂)₂* + MeNH₂ → O–SiH(NHMe)(NMe₂)* + HNMe₂", "notation": "A star marks what is bound to the surface. The atoms before a grafted atom count the surface's hydrogens that its ligands have taken, and it may be bonded to more. NMe₂ is dimethylamido.", "surface": "α-cristobalite SiO₂(101) with 4.9 single silanols per nm², carrying the product of O–H* + SiH(NMe₂)₃ → O–SiH(NMe₂)₂* + HNMe₂. Its Si atom is bonded to one O of the face's own", "molecules": ["SiH(NMe₂)₃, tris(dimethylamino)silane (3DMAS)", "MeNH₂, methylamine", "HNMe₂, dimethylamine"], "series": [{"series": "on α-cristobalite SiO₂(101) with 4.9 single silanols per nm²: first SiH(NMe₂)₃ binds at O–H and loses NMe₂ as HNMe₂; and in this step HY replaces the grafted group's NMe₂ with Y, releasing HNMe₂", "what_changes": "the molecule HY", "here": "MeNH₂"}], "method": {"slab": "The slab was cut from the bulk crystal, with two sheets of tetrahedra. Its lowest layers are held at the bulk's places, and their cut bonds are capped with H. Its top was annealed with the learned potential PET-MAD-S 1.6, and r²SCAN+rVV10 then chose among several forms. The cell has r²SCAN+rVV10's own lattice constants. For this record DFT relaxed all but the 40 held atoms of the slab's 131 (Si₃₃C₄H₂₈N₂O₆₄), in a periodic cell of 12.86 by 12.86 Å at 99° (1.63 nm²) that is 25 Å high. Any DFT that went into making the slab beforehand, as for its lattice constants, was done in our DFT code, another plane-wave PAW code.", "dft": "Plane-wave PAW DFT in VASP 6.6.1, with a cutoff of 500 eV, the Γ point alone, Gaussian smearing of 0.01 eV and a dipole correction. Each gas is one molecule in a box, at the same cutoff. The PAW datasets are VASP's C_GW_new, H_GW, N_GW_new, O_GW_new and Si, whose projectors are applied in real space on slabs. Structures were converged on r²SCAN+rVV10's own forces, to 0.03 eV/Å unless a doubt says otherwise, by our optimiser, in which a learned potential only chooses the next point. Each energy is then a single point from a fresh start, with its total moment held at a whole number. Where a closed shell on a slab had orbitals that polarise easily, or a narrow gap, a start with opposed moments was tried too, and a triplet if that won, if the gap was narrow or, in r²SCAN+rVV10, if one atom had filled and empty levels close together. A molecule with a small gap was tried at other total moments. Other methods began from r²SCAN+rVV10's moments, and on a slab kept an open shell's total. The lowest state is given, and that search can miss a lower one. The values in HSE06-D3(BJ), rev-vdW-DF2 and RPBE are such single points on r²SCAN+rVV10's structures, and not those methods' own minima or saddles. RPBE has no dispersion term, so can put a state that dispersion binds, as it does a large adsorbed molecule, far too high. Short launches in RPBE start each run, seed its spins, and print the charges of r²SCAN+rVV10's orbitals, which they then hold still. Their energies and forces, of which VASP can warn, aren't used.", "search": "Paths were searched with the potential PET-MAD (PET-MAD-S 1.6, learned from r²SCAN without spin), with D3(BJ) added. From 6 choices of reacting atoms it relaxed 265 poses with the bonds half made, tried to climb from 33 of them to saddles, and drove the bonds from 20 other starts, and found 30 paths, repeats included. The choices were of these sorts: at the grafted Si, with the molecule's hydrogen going straight to the NMe₂; at the grafted Si, with the molecule's proton passed on by an OH bonded to one Si. A second learned potential made 148 further searches for saddles and relaxed 200 poses of the adsorbed gas. 6 of the lowest paths were then tried in DFT. Each saddle has a negative curvature in DFT, and was followed down on both sides. A lower path, or another reaction altogether, may exist. Any barrier between the gas and the path's start wasn't searched for in DFT.", "clusters": "A value “on a cluster” is the slab's in HSE06-D3(BJ), plus the named method's less HSE06-D3(BJ)'s on C3H19N3O2Si2, which is cut from each structure around the reacting atoms, with H on its 6 cut bonds. A gas is its own cluster. Those runs are PySCF's, all-electron and scalar-relativistic (X2C), with density fitting and no counterpoise correction. The functionals are in x2c-TZVPPall with added diffuse functions, and the VV10 and rVV10 terms are evaluated on densities that were converged without them. CCSD(T) is on restricted Hartree–Fock orbitals in x2c-TZVPPall, with a frozen core, and without the empty natural orbitals that MP2 and HSE06 hardly fill. MP2 adds those orbitals and the step to x2c-QZVPPall with diffuse functions, without extrapolating. Whatever the cluster leaves out, such as most of a molecule's binding by dispersion, stays the hybrid's. As a test of the cut, the change from r²SCAN+rVV10 to HSE06-D3(BJ) in the barrier differs by 0.01 eV between cluster and slab, or 1% of that value. In six other cases, ωB97M-V's values on a cluster lay a mean 0.07 eV (6%) from its values on the whole slab in our DFT code, mostly binding more, and 0.19 eV (25%) for one adsorption.", "zero_point_terms": "They are harmonic, from the vibrations of 14 atoms at and around the reacting bonds, with all the others held. Each is for r²SCAN+rVV10's own states, and needn't suit a method whose value is between others. None is given for a value whose free molecule isn't wholly among those atoms. DFT's are from central differences of 0.03 Å, which soften the turning of an X–H, so that a free H₂'s or HF's reads up to about 200i cm⁻¹. "}, "known_errors": ["This sort of step missed our check against measurements. Against 4 measured apparent activation energies, of silanes with silica's OH and of water with Al–CH₃, with zero-point terms added, r²SCAN+rVV10 was off by 0.27 eV on average (31% of their mean size), and too low in 2. On the same structures the error was 0.26 eV (30%) in HSE06-D3(BJ), 0.28 eV (33%) in rev-vdW-DF2, 0.48 eV (56%) in RPBE. Of 5 differences over 0.3 eV between those cases, r²SCAN+rVV10 had the right sign in 3, and was off by 0.45 eV (55%) on average. One reference was measured in supercritical CO₂, and one is our slope through two measured rates. No barrier of a metal precursor, or on a nitride, was checked. As a rough test of energies, one molecule's ligand exchanges in r²SCAN+rVV10 released this share of a whole cycle's measured heat, which includes the film's condensation: 72% for Al₂O₃. These checks, and any counts of repeated searches, are from calculations in our DFT code, another code. On our DFT code's structures for 81 cases, VASP's barriers and energies differed from that code's by a mean 0.016 eV in r²SCAN+rVV10 (1.4% of their mean size), by 0.009 eV or less in HSE06-D3(BJ) and RPBE (under 1%), and by 0.031 eV in rev-vdW-DF2 (3%). In the 38 quickest of 64 cases that were repeated whole, r²SCAN+rVV10's values differed by a median 0.013 eV (1%). But three of those searches ended with another path or site, and had values up to fourfold, or 1.5 eV, apart.", "In 97 random steps of this kind, searched with one potential, a second search with twice the tries found a path more than 0.1 eV lower, or one with no barrier, in 16, where barriers averaged 0.9 eV. Three slower ones hadn't ended, and neither search can find a mechanism that wasn't among its routes.", "In our DFT code, a finer k-mesh moved barriers and reaction energies by under 0.01 eV on average (under 1%), and by 0.17 eV at most.", "Energies are electronic ones, extrapolated to no smearing, with no zero-point, thermal or entropy terms and no spin–orbit coupling. They hold for this slab and coverage, and the slab's size wasn't varied for this case."], "doubts": ["Some of these results are doubtful; see the notes after them."], "reacting_bonds": {"site_and_mechanism": "at the grafted Si, with the molecule's proton passed on by an OH bonded to one Si", "bonds_to_form": ["Si112–N133", "H137–O98", "H101–N115"], "bonds_to_break": ["N133–H137", "O98–H101"], "bonds_free_to_break_or_stay": ["Si112–N115"]}, "outcome": "Two saddles were found on the path.", "values": [{"quantity": "barrier", "definition": "The energy of saddle 1 less that of the adsorbed complex. It's the path's largest rise from a minimum to a later saddle. The path itself starts 0.61 eV above the latter, and no barrier between those two was calculated.", "eV": {"r²SCAN+rVV10": 0.86, "CCSD(T) on a cluster": 0.94, "HSE06-D3(BJ)": 0.97, "rev-vdW-DF2": 0.82, "RPBE": 0.97, "ωB97M-V on a cluster": 0.9}}, {"quantity": "saddle's energy from the gas", "definition": "The energy of saddle 1 less that of the reactants apart. It's negative where the saddle lies below the gas's level.", "eV": {"r²SCAN+rVV10": 0.01, "CCSD(T) on a cluster": 0.1, "HSE06-D3(BJ)": 0.13, "rev-vdW-DF2": 0.01, "RPBE": 0.75, "ωB97M-V on a cluster": 0.06}, "agreement": "The slab's 3 methods with dispersion agree on the sign, and span 0.12 eV."}, {"quantity": "reverse barrier", "definition": "The energy of saddle 1 less that of the path's end. It's the largest such rise on the way back from the path's end.", "eV": {"r²SCAN+rVV10": 0.54, "CCSD(T) on a cluster": 0.6, "HSE06-D3(BJ)": 0.67, "rev-vdW-DF2": 0.51, "RPBE": 0.87, "ωB97M-V on a cluster": 0.59}}, {"quantity": "adsorption energy", "definition": "The energy of the adsorbed complex less that of the reactants apart. It's negative where the gas binds, before it reacts. Only places near the reacting sites were searched.", "eV": {"r²SCAN+rVV10": -0.84, "CCSD(T) on a cluster": -0.83, "HSE06-D3(BJ)": -0.83, "rev-vdW-DF2": -0.81, "RPBE": -0.22, "ωB97M-V on a cluster": -0.84}, "agreement": "The slab's 3 methods with dispersion agree on the sign, and span 0.03 eV, or 4% of r²SCAN+rVV10's value. RPBE, without dispersion, has the same sign as r²SCAN+rVV10."}, {"quantity": "reaction energy", "definition": "The energy of the products apart less that of the reactants apart. It's negative where the step releases energy. The surface after was relaxed from this path's end, and may not be in its lowest form.", "eV": {"r²SCAN+rVV10": -0.03, "CCSD(T) on a cluster": -0.01, "HSE06-D3(BJ)": -0.05, "rev-vdW-DF2": -0.01, "RPBE": -0.3, "ωB97M-V on a cluster": -0.03}, "agreement": "The slab's 3 methods with dispersion agree on the sign, and span 0.04 eV."}, {"quantity": "reaction energy to the lowest product found", "definition": "The same equation's energy, to the lowest product of a separate search over sites and conformers, which a learned potential proposed and DFT relaxed. No path to that product was calculated. This case's series take this value. Its route or site, before it relaxed: at the grafted Si, with the molecule's proton passed on by an OH bonded to one Si. In it O98 is bonded to H137 and Si74; Si112 is bonded to H113, O104, N133 and N115; N133 is bonded to H138, C132 and Si112; H137 is bonded to O98. It's the lower of the two in r²SCAN+rVV10, but in RPBE the product of the plain reaction energy lies lower.", "eV": {"r²SCAN+rVV10": -0.16, "HSE06-D3(BJ)": -0.14, "rev-vdW-DF2": -0.12, "RPBE": -0.18}, "agreement": "The slab's 3 methods with dispersion agree on the sign, and span 0.04 eV, or 25% of r²SCAN+rVV10's value. RPBE, without dispersion, has the same sign as r²SCAN+rVV10."}, {"quantity": "reaction energy before anything leaves", "definition": "The energy of the path's end less that of the reactants apart.", "eV": {"r²SCAN+rVV10": -0.53, "CCSD(T) on a cluster": -0.5, "HSE06-D3(BJ)": -0.54, "rev-vdW-DF2": -0.5, "RPBE": -0.12, "ωB97M-V on a cluster": -0.53}, "agreement": "The slab's 3 methods with dispersion agree on the sign, and span 0.04 eV, or 8% of r²SCAN+rVV10's value. RPBE, without dispersion, has the same sign as r²SCAN+rVV10."}, {"quantity": "desorption energy of what leaves", "definition": "The energy of the products apart less that of the path's end. It includes the surface's relaxation afterwards, and no barrier to it was searched for.", "eV": {"r²SCAN+rVV10": 0.5, "CCSD(T) on a cluster": 0.48, "HSE06-D3(BJ)": 0.49, "rev-vdW-DF2": 0.48, "RPBE": -0.19, "ωB97M-V on a cluster": 0.5}, "agreement": "The slab's 3 methods with dispersion agree on the sign, and span 0.02 eV, or 4% of r²SCAN+rVV10's value. RPBE, without dispersion, has the opposite sign to r²SCAN+rVV10."}], "notes": ["Where two minima follow each other on the path, the saddle between them wasn't located. They can differ in conformation or in bonding.", "No rate is given, since the barrier or the vibrations that were calculated don't support one.", "HSE06-D3(BJ)'s exact exchange is on VASP's coarser grid (PRECFOCK = Fast). "], "states": {"about": "All of these are r²SCAN+rVV10's, unless a key names another method. An atom's number is its place in the cell, and a bonded neighbour is any atom within about 1.3 times the sum of the covalent radii, which at a saddle can be a mere contact. Energies count from the surface before the step, with any arriving gas far away. An imaginary wavenumber is from DFT's curvature along a direction that the optimiser's model gave, so its size is roughly a lower limit. Stiff vibrations are the harmonic ones above 1300 cm⁻¹, of the atoms around the reacting bonds alone. A slab's gap and edges are those of the whole thin slab at its k-points, surface states and underside included, so they aren't the material's own. Where a molecule has no bound empty level, its LUMO is a state of its box. The dipole is the whole cell's, and is positive where its positive end is on top. Bader's charges are from VASP's smooth valence density, in basins that critic2 found, and in tests lay up to 0.23 e from those of our DFT code (about 6% of Si's, and 10% of H's). ", "in_order": [{"state": "the surface before the step", "is": "a minimum", "lengths_Å": {"H101–N115": 1.6, "O98–H101": 1.03, "Si112–N115": 1.76}, "stiff_vibrations_per_cm": [2228, 2487], "bonded_neighbours_Å": {"O98": "H101 1.03, Si74 1.62", "H101": "O98 1.03", "Si112": "H113 1.48, O104 1.63, N124 1.69, N115 1.76", "N115": "C116 1.47, C114 1.47, Si112 1.76"}, "bader_charges_e": {"O98": -1.51, "H101": 0.65, "Si112": 3.01, "N115": -1.5}, "gap_eV": {"r²SCAN+rVV10": 4.43, "HSE06-D3(BJ)": 5.27}, "band_edges_from_the_vacuum_eV": {"r²SCAN+rVV10": {"highest_filled": -5.45, "lowest_empty": -1.02}, "HSE06-D3(BJ)": {"highest_filled": -6.13, "lowest_empty": -0.86}}, "dipole_e_Å": 0.43}, {"state": "the arriving gas", "is": "a molecule of CH₅N", "lengths_Å": {"N133–H137": 1.01}, "stiff_vibrations_per_cm": [1331, 1656, 3470, 3550], "bonded_neighbours_Å": {"N133": "H138 1.01, H137 1.01, C132 1.46", "H137": "N133 1.01"}, "bader_charges_e": {"N133": -1.16, "H137": 0.39}, "homo_lumo_gap_eV": {"r²SCAN+rVV10": 5.5, "HSE06-D3(BJ)": 6.0}}, {"state": "the adsorbed complex", "is": "a minimum off the path, the lowest that was found with the gas whole, which may lie at another site", "energy_eV": -0.84, "lengths_Å": {"N133–H137": 1.02, "N133–H103": 1.65, "N133–O100": 2.67}, "stiff_vibrations_per_cm": [1329, 1635, 2216, 2872, 3445, 3523], "bonded_neighbours_Å": {"O100": "H103 1.02, Si76 1.62", "H103": "O100 1.02", "N133": "H137 1.02, H138 1.02, C132 1.47", "H137": "N133 1.02"}, "bader_charges_e": {"O100": -1.52, "H103": 0.66, "N133": -1.22, "H137": 0.43, "sum over the atoms from the gas": 0.08}, "gap_eV": {"r²SCAN+rVV10": 4.7, "HSE06-D3(BJ)": 5.39}, "dipole_e_Å": 0.7}, {"state": "the path's start", "is": "a minimum", "energy_eV": -0.24, "lengths_Å": {"Si112–N133": 4.18, "H137–O98": 4.07, "H101–N115": 1.64, "N133–H137": 1.02, "O98–H101": 1.03, "Si112–N115": 1.76}}, {"state": "saddle 1", "is": "a saddle", "energy_eV": 0.01, "lengths_Å": {"Si112–N133": 2.78, "H137–O98": 2.35, "H101–N115": 1.08, "N133–H137": 1.02, "O98–H101": 1.64, "Si112–N115": 1.86}, "angles_deg": {"H137–N133–Si112": 118, "N115–Si112–N133": 74, "N133–H137–O98": 127, "H101–O98–H137": 68, "O98–H101–N115": 171, "Si112–N115–H101": 108}, "stiff_vibrations_per_cm": [1330, 1434, 1522, 1628, 2317, 2506, 3459, 3533], "bonded_neighbours_Å": {"O98": "Si74 1.58", "H101": "N115 1.08", "Si112": "H113 1.46, O104 1.61, N124 1.70, N115 1.86", "N115": "H101 1.08, C114 1.48, C116 1.49, Si112 1.86", "N133": "H138 1.01, H137 1.02, C132 1.46", "H137": "N133 1.02"}, "bader_charges_e": {"O98": -1.55, "H101": 0.58, "Si112": 2.99, "N115": -1.45, "N133": -1.24, "H137": 0.44}, "gap_eV": {"r²SCAN+rVV10": 4.82, "HSE06-D3(BJ)": 5.47}, "dipole_e_Å": 0.92}, {"state": "intermediate 1", "is": "a minimum", "energy_eV": -0.5, "lengths_Å": {"Si112–N133": 1.89, "H137–O98": 1.7, "H101–N115": 1.03, "N133–H137": 1.06, "O98–H101": 2.12, "Si112–N115": 1.96}}, {"state": "intermediate 2", "is": "a minimum", "energy_eV": -0.48, "lengths_Å": {"Si112–N133": 1.91, "H137–O98": 1.59, "H101–N115": 1.02, "N133–H137": 1.08, "O98–H101": 4.37, "Si112–N115": 2.19}}, {"state": "saddle 2", "is": "a saddle", "energy_eV": -0.42, "lengths_Å": {"Si112–N133": 1.83, "H137–O98": 1.37, "H101–N115": 1.02, "N133–H137": 1.17, "O98–H101": 4.91, "Si112–N115": 2.79}, "angles_deg": {"H137–N133–Si112": 101, "N115–Si112–N133": 158, "N133–H137–O98": 174, "H101–O98–H137": 77, "O98–H101–N115": 87, "Si112–N115–H101": 110}, "stiff_vibrations_per_cm": [1302, 1380, 1452, 1528, 1655, 2286, 3387, 3462], "bonded_neighbours_Å": {"O98": "Si74 1.58", "H101": "N115 1.02", "Si112": "H113 1.47, O104 1.62, N124 1.69, N133 1.83", "N115": "H101 1.02, C114 1.46, C116 1.46", "N133": "H138 1.02, H137 1.17, C132 1.47, Si112 1.83", "H137": "N133 1.17"}, "bader_charges_e": {"O98": -1.52, "H101": 0.43, "Si112": 2.99, "N115": -1.17, "N133": -1.49, "H137": 0.57}, "gap_eV": {"r²SCAN+rVV10": 4.43, "HSE06-D3(BJ)": 5.19}, "dipole_e_Å": 0.72}, {"state": "the path's end", "is": "a minimum", "energy_eV": -0.53, "lengths_Å": {"Si112–N133": 1.75, "H137–O98": 1.03, "H101–N115": 1.02, "N133–H137": 1.64, "O98–H101": 5.29, "Si112–N115": 3.27}, "stiff_vibrations_per_cm": [1391, 1461, 2255, 2569, 3435, 3476], "bonded_neighbours_Å": {"O98": "H137 1.03, Si74 1.61", "H101": "N115 1.02", "Si112": "H113 1.48, O104 1.63, N124 1.70, N133 1.75", "N115": "H101 1.02, C114 1.45, C116 1.45", "N133": "H138 1.02, C132 1.47, Si112 1.75", "H137": "O98 1.03"}, "bader_charges_e": {"O98": -1.52, "H101": 0.42, "Si112": 3.01, "N115": -1.17, "N133": -1.55, "H137": 0.65}, "gap_eV": {"r²SCAN+rVV10": 4.0, "HSE06-D3(BJ)": 4.87}, "dipole_e_Å": 0.32}, {"state": "the surface after the step", "is": "a minimum", "lengths_Å": {"Si112–N133": 1.74, "H137–O98": 1.02, "N133–H137": 1.65}, "stiff_vibrations_per_cm": [1392, 2234, 2632, 3429], "bonded_neighbours_Å": {"O98": "H137 1.02, Si74 1.61", "Si112": "H113 1.48, O104 1.62, N124 1.70, N133 1.74", "N133": "H138 1.02, C132 1.47, Si112 1.74", "H137": "O98 1.02"}, "bader_charges_e": {"O98": -1.51, "Si112": 3.02, "N133": -1.56, "H137": 0.65}, "gap_eV": {"r²SCAN+rVV10": 4.29, "HSE06-D3(BJ)": 5.14}, "band_edges_from_the_vacuum_eV": {"r²SCAN+rVV10": {"highest_filled": -5.36, "lowest_empty": -1.07}, "HSE06-D3(BJ)": {"highest_filled": -6.04, "lowest_empty": -0.9}}, "dipole_e_Å": 0.38}, {"state": "the leaving gas", "is": "a molecule of C₂H₇N", "lengths_Å": {"H101–N115": 1.01}, "stiff_vibrations_per_cm": [1473, 3491], "bonded_neighbours_Å": {"H101": "N115 1.01", "N115": "H101 1.01, C114 1.45, C116 1.45"}, "bader_charges_e": {"H101": 0.4, "N115": -1.14}, "homo_lumo_gap_eV": {"r²SCAN+rVV10": 5.13, "HSE06-D3(BJ)": 5.61}}]}, "structures": {"about": "Positions in Å of the reacting groups and the atoms that hold them, with the vacuum along +z. The slab is periodic in its plane, so two bonded atoms may be printed a cell apart. The minima and saddles are r²SCAN+rVV10's.", "the path's start": "Si74 1.18 10.67 12.42; O98 1.26 11.47 13.81; H101 1.95 11.33 14.57; O104 4.90 11.64 14.23; Si112 4.52 11.04 15.69; H113 4.58 9.57 15.78; C114 2.12 10.61 16.92; N115 2.83 11.45 15.94; C116 2.63 12.87 16.24; H117 2.31 9.55 16.72; H118 1.04 10.79 16.83; H119 2.42 10.84 17.95; H120 1.57 13.11 16.24; H121 3.12 13.49 15.48; H122 3.04 13.14 17.22; N124 5.61 11.69 16.81; C132 2.69 5.91 15.51; N133 2.52 7.36 15.58; H134 2.73 5.50 14.49; H135 3.62 5.63 16.02; H136 1.87 5.42 16.04; H137 1.68 7.62 15.07; H138 3.30 7.80 15.09", "saddle 1": "Si74 1.17 10.81 12.47; O98 1.33 11.65 13.80; H101 2.34 11.94 15.07; O104 4.85 11.61 14.19; Si112 4.63 11.59 15.79; H113 4.82 10.36 16.56; C114 2.21 11.80 17.15; N115 2.91 12.27 15.93; C116 2.93 13.76 15.92; H117 2.21 10.71 17.16; H118 1.18 12.16 17.13; H119 2.72 12.19 18.03; H120 1.91 14.13 15.98; H121 3.37 14.11 14.98; H122 3.53 14.11 16.76; N124 5.70 12.67 16.55; C132 2.88 8.30 16.13; N133 2.92 9.46 15.24; H134 2.58 7.37 15.63; H135 3.88 8.14 16.55; H136 2.19 8.48 16.95; H137 1.99 9.68 14.88; H138 3.48 9.23 14.43", "saddle 2": "Si74 1.20 10.70 12.41; O98 1.36 11.47 13.78; H101 5.02 14.70 14.36; O104 4.88 11.68 14.21; Si112 4.10 11.81 15.62; H113 3.06 12.80 15.95; C114 4.15 15.32 16.07; N115 5.03 14.42 15.34; C116 6.41 14.48 15.83; H117 3.15 15.30 15.64; H118 4.51 16.36 16.08; H119 4.08 14.99 17.11; H120 6.83 15.50 15.80; H121 7.04 13.83 15.23; H122 6.43 14.13 16.86; N124 5.16 11.56 16.92; C132 2.30 9.85 16.55; N133 3.00 10.37 15.36; H134 1.56 9.10 16.25; H135 3.00 9.41 17.26; H136 1.77 10.67 17.03; H137 2.22 10.81 14.62; H138 3.49 9.61 14.87", "the path's end": "Si74 1.19 10.63 12.38; O98 1.34 11.33 13.83; H101 5.08 15.04 14.25; O104 4.90 11.60 14.21; Si112 4.17 11.54 15.66; H113 3.24 12.63 16.03; C114 4.14 15.45 16.00; N115 5.05 14.66 15.19; C116 6.40 14.65 15.75; H117 3.15 15.48 15.53; H118 4.48 16.48 16.17; H119 4.02 14.97 16.98; H120 6.81 15.66 15.90; H121 7.07 14.08 15.10; H122 6.37 14.14 16.72; N124 5.36 11.44 16.86; C132 2.42 9.62 16.61; N133 3.12 10.16 15.44; H134 1.65 8.92 16.31; H135 3.10 9.11 17.31; H136 1.93 10.44 17.15; H137 1.99 10.85 14.47; H138 3.55 9.42 14.89"}, "notes_on_the_results": {"doubts": ["The path's start lies 0.61 eV above the adsorbed complex. No path up to it was converged, so a higher saddle may lie there. Or a much easier way may start from that complex.", "Another proposed path, which might be lower, came to nothing in DFT. The path has a hump, at which no saddle was found."]}, "run_times": ["search for the lowest product with the learned potential PET-MAD and D3(BJ), 2 runs (138 to 141 atoms): 742 to 885 s each on 16 vCPUs (AMD EPYC).", "first guesses at the step's saddles with the learned potential PET-MAD and D3(BJ), 2 runs (138 to 141 atoms): 643 to 659 s each on 16 vCPUs (AMD EPYC).", "relaxations with a learned potential, and not DFT, 3 runs (128 to 138 atoms): 21 to 60 s each on one shared H100.", "checks of the proposed structures with the learned potential PET-MAD and D3(BJ), 3 runs (138 to 141 atoms): 99 to 425 s each on 8 vCPUs (AMD EPYC, Intel Xeon).", "search for the step's paths with the learned potential PET-MAD and D3(BJ) (138 atoms): 14,341 s on 16 vCPUs (AMD EPYC).", "searches for saddles and their ends with a learned potential, and not DFT, 3 runs (138 atoms): 10 to 301 s each on one shared H100.", "single points of a molecule or a capped cluster in HSE06-D3(BJ), ωB97M-V, r²SCAN+rVV10, in a triple-zeta basis, in PySCF, 8 runs (7 to 29 atoms): 28 to 284 s each on 8 vCPUs (AMD EPYC).", "CCSD(T) of a molecule or a capped cluster in a triple-zeta basis, with MP2 in a quadruple-zeta one, in PySCF, 6 runs (19 to 29 atoms): 246 to 2,162 s each on 16 vCPUs (AMD EPYC, Intel Xeon).", "CCSD(T) of a molecule or a capped cluster in a triple-zeta basis, with MP2 in a quadruple-zeta one, in PySCF, 2 runs (7 to 10 atoms): 17 to 22 s each on 8 vCPUs (AMD EPYC)."]}